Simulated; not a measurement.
{"formula": "Cs3CuF7", "space_group": "P4/mbm", "property": "relaxed structure and formation energy", "method": {"name": "r²SCAN", "program": "dft", "known_error": "On oxides and halides in our tests, it missed measured formation enthalpies by 0.07 eV per atom and volumes by 1% on average. Its competing phases and elements may have used any of our builds. Put on one zero, their energies agreed within 0.13 meV per atom in nine of ten, but about one magnetic run in fifty ended in another state."}, "notes": ["A learned potential took the relaxation's first steps, and DFT finished it. No distortion of lower symmetry was looked for, except any that an order of spins or orbitals brings, so the crystal may be unstable against one.", "The hull is built from a list of measured and predicted phases of these elements, in the same method. Most of those were relaxed by a learned potential and then loosely by DFT, which in a few left the potential's cell as it was.", "In our tests the cohesive energies of 22 transition metals missed by 0.4 eV per atom on average, and a compound carries its elements' errors in proportion.", "The states at the Fermi level are averaged over about 0.1 eV.", "A label such as Cs1 counts that element's sites, in the structure's order.", "The formation energy is relative to bcc Cs, fcc Cu and F₂ molecules.", "Our list of phases has no other structure of this formula, so none was compared.", "Without a U, r²SCAN can turn an insulating oxide or halide with moments into a metal.", "r²SCAN can give a metal moments that are too large, or that the real one lacks, and can choose the wrong order."], "caution": "Some of these results are doubtful; see the notes after them.", "values": {"formation_energy_eV_per_atom": -2.346, "energy_above_hull_meV_per_atom": 2, "cohesive_energy_eV_per_atom": 3.45, "band_gap_eV": 0.0, "states_at_fermi_level_per_eV_per_atom": 0.53, "unenhanced_sommerfeld_coefficient_mJ_per_K2_per_mol_of_atoms": 1.25, "density_g_per_cm3": 4.63, "volume_Å3_per_atom": 19.4, "magnetic_order": "ferrimagnetic", "kind_of_order_is_decided_in_this_method": false, "net_moment_μB_per_formula_unit": 0.13, "dimensions_of_bonding": 3, "is_polar": false, "nearest_neighbours_Å": {"Cu–F": 1.77, "Cs–F": 2.97}, "neighbours": {"Cs1": "14 F (4 at 3.12, 2 at 3.15 and 8 at 3.57 Å)", "Cs2": "10 F at 2.97 to 3.18 Å", "Cu": "6 F (2 at 1.77 and 4 at 1.87 Å) [CuF₆ octahedron]", "F1": "6 Cs (4 at 3.00 and 2 at 3.15 Å)", "F2": "1 Cu at 1.77 Å and 4 Cs (2 at 3.12 and 2 at 3.18 Å)", "F3": "1 Cu at 1.87 Å and 5 Cs (1 at 2.97, 2 at 3.13 and 2 at 3.57 Å)"}, "shortest_distances_of_other_pairs_Å": {"Cs–Cu": 3.83}, "lowest_mixture_of_other_formulas": [{"formula": "Cs3CuF6", "space_group": "P-1", "share_of_atoms": 0.455, "formation_energy_eV_per_atom": -2.551, "structure_is_from": "Alexandria"}, {"formula": "Cs2CuF6", "space_group": "I4/mmm", "share_of_atoms": 0.409, "formation_energy_eV_per_atom": -2.221, "structure_is_from": "the Materials Project"}, {"formula": "CsF2", "space_group": "I4/mmm", "share_of_atoms": 0.136, "formation_energy_eV_per_atom": -2.049, "structure_is_from": "Alexandria"}], "energy_above_that_mixture_meV_per_atom": 2}, "structure": {"cell": {"a": 8.226, "c": 6.308}, "sites": [["Cs", "2a", 0, 0, 0], ["Cs", "4h", 0.1863, 0.6863, 0.5], ["Cu", "2d", 0, 0.5, 0], ["F", "2b", 0, 0, 0.5], ["F", "4g", 0.1523, 0.6523, 0], ["F", "8k", 0.3869, 0.8869, 0.2101]], "relaxed_in": "r²SCAN", "before_relaxation": {"source": "a calculated one from the Alexandria database", "space_group": "P4/mbm", "cell": {"a": 8.434, "c": 6.34}, "sites": [["Cs", "2a", 0, 0, 0], ["Cs", "4h", 0.188, 0.688, 0.5], ["Cu", "2d", 0, 0.5, 0], ["F", "2b", 0, 0, 0.5], ["F", "4g", 0.1535, 0.6535, 0], ["F", "8k", 0.3884, 0.8884, 0.2142]]}}, "notes_on_the_results": {"notes": ["The relaxed crystal is itself among the listed phases, one from Alexandria.", "The magnetic order is undecided, since the lowest states are too close to rank with confidence.", "In its magnetic order, a distortion strains the crystal by up to 0.4%, which is averaged out in the structure that is given.", "Its Fermi level lies less than 0.1 eV below a gap of about 0.8 eV, with 2 holes between them for every 22 atoms."]}, "run_times": {"relaxation_and_ground_state": ["The learned potential PET-MAD, first guess at the structure, which DFT may not use (22 atoms): 13 s on 4 vCPUs (AMD EPYC).", "r²SCAN single point, 4 runs (22 atoms): from 24 s (24 k-points, spin-polarised) to 74 s (64 k-points, spin-polarised, light settings) on 4 vCPUs (Intel Xeon), summing to 3.0 min.", "r²SCAN single point, 9 runs (spin-polarised): from 7 s (22 atoms, 48 k-points, light settings) to 59 s (22 atoms, 200 k-points) on 16 vCPUs, summing to 2.8 min.", "r²SCAN relaxation, 2 runs (22 atoms, spin-polarised): 24 s (96 k-points, 5 steps) and 94 s (200 k-points, 4 steps) on 16 vCPUs.", "r²SCAN single point with band energies, 2 runs (22 atoms, 200 k-points, spin-polarised): 36 s (bands at 100 k-points) and 70 s (bands at 13 k-points) on 16 vCPUs.", "Together these used 1.9 vCPU-hours."]}}